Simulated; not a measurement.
{"film": "amorphous In–Ga–Zn oxide (In:Ga:Zn = 1:4:1)", "defect": "one N in place of an O", "series": "N atoms in place of O in amorphous In–Ga–Zn oxide (In:Ga:Zn = 1:4:1), from site to site", "method": "Plane-wave PAW DFT in our DFT code, at the one k-point (¼, ¼, ¼) and at the film's own fixed lattice. r²SCAN found the structures, with the middle of a smooth cutoff at 330 eV in the searches and then at 540 eV. HSE06, DD-PBE0 and HISS are single points at those structures, at 510 eV. DD-PBE0 has 1/ε∞ = 0.294 of exact exchange, by the film's calculated ε∞, and HISS is a double range-separated hybrid. An even number of electrons was relaxed without spin, and then tested for a lower magnetic state in r²SCAN, but not in the hybrids. \"HSE06, relaxed\" is no single point, but has each structure converged again in HSE06. At each charge DFT relaxed starting structures about the site. Where a first round of those gave a form of the wanted sort, with an even number of electrons, a learned potential proposed more. The lowest form of that sort was taken, which needn't be the lowest in the cell. Where hops were searched, it then settled, step by step, into any lower minimum that it reaches with its charge kept, either over less than 0.2 eV or, if that minimum is no hop away, by a way no higher than its lowest hop. The film wasn't annealed about it. At −1 it's the ion N³⁻ at the chosen O's site, or within 2.5 Å of it. At 0 that N has one hole, and at +1 it's bonded to a neighbouring O, wherever the two then lie. A lone N with two holes, or one that is bonded to several O, wasn't searched. A single hole counts as trapped if two atoms have at least 0.45 of its spin in r²SCAN, by Hirshfeld's moments. r²SCAN tends to spread a hole, and to distort the film too little about it. It may find none where a hybrid would, and the hybrids' single points may bind one too weakly. That, or a missed form, would make the correlation energy U too low. A formation energy has the Fermi level at the same method's conduction edge, counts N from ½N₂ and O from ½O₂ at rest, and has Kumagai and Oba's correction for a charge's images. A level (q/q′) is the Fermi level at which those charges' lowest forms tie. Unless they say otherwise, levels are counted from the same method's conduction edge in the perfect cell, with its atoms at rest, so a positive one is in the band. The valence edge is that cell's highest filled level, and a level under it means that the holes would rather be in the band. Two charges' forms may lie at different places, and what is calculated from both then includes the energy of that move. The edges are from a 2×2×2 mesh through Γ. Electrons that spread over more than a quarter of the atoms are the band's, and give no value. Atoms' charges and spins, lengths and harmonic wavenumbers are r²SCAN's, the last with all but the defect's own atoms held. A free energy adds the ideal gases, those atoms' modes and an O₂'s spin states, less the chosen O's three modes for each O of the film that those atoms include or replace, and no other change in the film's vibrations or edges. To see whether the glass itself had relaxed, each of r²SCAN's forms was undone and relaxed, which can miss a gain. A form one hop away wasn't, and may include one. It's the end of a hop that was recorded, and others may end lower. In, Ga and Zn count as bonded to O, F or N within 2.65, 2.35 and 2.5 Å, and to Cl within 0.35 more. Two anions are bonded within 2.1 Å, or 2.3 with Cl. A metal's count of O leaves out an added O₂. Its bond to O is broken or made if it passes that length by 0.15 Å on both sides. Coordinates are in Å from the middle of the defect's anions, or from the O that has most of a lone hole, as are a form's distances to the chosen site and to other forms. The film's change leaves out any atom that is added or taken out, with its bonds.", "film's_making": "The film is modelled by 8 cubic, periodic and stoichiometric cells of 174 atoms, with no surface and no hydrogen of their own. A learned potential cooled each from a melt, at 10 K/ps from 1,900 to 700 K, at no pressure. r²SCAN relaxed the cells to zero pressure, though a cube keeps a shear stress of about 1 GPa, and aged them: it put a vacancy (neutral, and +2) or a proton at each O, or a hydride beside each metal atom, relaxed, undid that and relaxed again, and kept any form that was over 0.04 eV lower with no O–O or metal–metal bond. A wider search can still find lower ones. A sputtered or ALD film isn't made so, and its structure may differ.", "known_errors": "At 30 sites of ten such defects in three compositions, r²SCAN's search was repeated with up to twice the starts and other random shakes. Of their 55 forms, 51 kept their energy within 0.05 eV. The other four differed by 0.3 to 0.5 eV (20 to 35% of r²SCAN's mean gap), two each way, so a search can miss a lower form. In cells four times as large, relaxed again in r²SCAN at the lower cutoff and with no new search, 55 formation energies moved by 0.13 eV, and 39 levels by 0.12 (root mean squares; both about 9% of that gap). Those of charged added O, of two holes and of two trapped electrons moved by up to 0.5. At the same structures, 16 r²SCAN levels differed in VASP by 0.04 eV, and 47 formation energies by 0.08 (root mean squares; 3 and 6% of that gap). From each method's conduction edge, 27 two-electron levels of added O, and of N, F or Cl in an O's place, lay on average 0.60 eV higher in r²SCAN than in the RPA with G₀W₀'s edge, and 0.42 higher in HSE06 (20 and 14% of G₀W₀'s gap). DD-PBE0's and HISS's differed from the RPA's by 2 and 4% of it (root mean squares).", "lab_check": "No energy or level of this defect in an amorphous film was compared with a measurement, so those and their trends with composition are unchecked. In crystals, the enthalpies of making Zn₃N₂, GaN and InN from their metals' oxides and N₂, with O₂ given off, were compared with measured ones, at 298 K and with r²SCAN's harmonic modes. HSE06's were 8% too low (0.39 eV for each N; a root mean square), which misses our bar of 0.2 eV, DD-PBE0's 8%, r²SCAN's 6% and HISS's 3%. HSE06's changes between metals were off by 22% of the measured changes, within our bar of 50%. In crystalline ZnO, the (0/−1) level's depth under the conduction edge was compared with a measured optical threshold. HSE06's was 45% too shallow (0.95 eV), which misses our bar of 0.3 eV, r²SCAN's 72%, DD-PBE0's 30% and HISS's 27%, though a threshold can overstate a level's depth. There HSE06 puts most of the neutral form's hole on N, as is observed. The level's change between oxides is unchecked. HSE06's gap of amorphous InGaZnO₄ is 21% under measured ones, and DD-PBE0's and HISS's are 8 to 9% over.", "cell": {"atoms": "In12 Ga48 Zn12 O102", "side_Å": 12.86, "film's_density_g/cm³": 5.53}, "site": "cell 5, site 133 (Ga3Zn), an O that was chosen at random, apart from its cell's others", "that_O_in_the_perfect_film": {"its_metals_(and_how_many_O_each_has)": "Ga at 1.85 Å (4 O), Ga at 1.90 Å (5 O), Ga at 2.13 Å (5 O), Zn at 2.20 Å (5 O)", "Bader_charge_e": -1.32, "electron's_potential_energy_over_the_mean_at_O_eV": 0.06, "atoms_within_3.5_Å_of_it_xyz": "O 0.00 0.00 0.00; Ga 1.53 0.60 -0.84; Ga -0.02 -0.21 1.89; Ga -1.95 0.84 -0.02; Zn -0.60 -0.90 -1.92; O -2.10 -0.40 1.36; O -1.89 0.47 -1.86; O -1.14 2.54 0.11; O 1.24 -0.25 -2.50; O 0.22 1.59 2.43; O 2.82 -0.71 -0.55; O 1.64 -1.07 2.25; O 1.83 2.38 -0.86; O 0.12 -3.11 1.11"}, "cell's_gap_eV": {"r²SCAN": 1.69, "HSE06": 2.87, "DD-PBE0": 4.02, "HISS": 3.81, "HSE06, relaxed": 2.9}, "calculated_static_permittivity_in_the_correction": 11.9, "charges": [{"charge": "+1", "starting_structures": "42", "it_is": "N bonded to an O", "bonds": ["O–N at 1.499 Å"], "its_anions": [{"atom": "O", "its_metals_(and_how_many_O_each_has)": "Ga at 1.89 Å (4 O), Ga at 2.31 Å (5 O)", "Bader_charge_e": -0.88}, {"atom": "N", "its_metals_(and_how_many_O_each_has)": "Ga at 1.91 Å (3 O), Ga at 1.92 Å (3 O), Zn at 1.99 Å (3 O)", "Bader_charge_e": -0.93}], "from_the_chosen_site_Å": 1.59, "film's_change": {"furthest_move": "Zn by 1.92 Å", "move_over_0.5_Å": "2 Zn, 2 Ga and 4 O", "bonds_broken": "2 Ga–O and 4 Zn–O", "bonds_made": "1 Ga–O and 3 Zn–O"}, "atoms_within_3.5_Å_xyz": "O 0.66 -0.31 -0.16; N -0.66 0.31 0.16; Ga -0.87 1.58 -1.25; Ga 1.70 -0.69 1.37; Zn -2.02 -1.09 -0.24; Ga -0.90 0.60 2.05; O -0.04 0.63 -2.58; Ga 0.88 -0.98 -2.36; O 0.44 -0.54 2.71; O -1.29 -2.49 1.04; O -0.04 3.18 -0.85; O 2.59 2.06 0.23; O 0.97 -2.74 -1.61; O 2.32 -2.34 0.89; Zn -0.16 -3.44 -0.28", "its_own_atoms'_wavenumbers_cm⁻¹": [847, 759, 552, 511, 348, 213], "highest_filled_Kohn–Sham_level,_where_it's_over_the_valence_edge_and_lies_at_the_defect,_from_the_conduction_edge_eV": {"r²SCAN": -1.46, "HSE06": -2.55, "DD-PBE0": -3.68, "HISS": -3.49, "HSE06, relaxed": -2.45}, "formation_energy_eV": {"r²SCAN": 5.22, "HSE06": 5.31, "DD-PBE0": 5.85, "HISS": 5.98, "HSE06, relaxed": 5.32}, "of_which_the_images'_correction_in_r²SCAN_eV": 0.12, "to_add_for_a_free_energy_eV": {"against": "1 bar of N₂ and 0.2 bar of O₂"}}, {"charge": "0", "starting_structures": "8, of which 1 shared their charge with a band, or had no bond to hold it", "its_anions": [{"atom": "N", "its_metals_(and_how_many_O_each_has)": "Ga at 1.89 Å (3 O), Ga at 1.89 Å (3 O), Zn at 2.00 Å (3 O)", "Bader_charge_e": -1.18, "spin": 0.74}], "atoms_with_at_least_0.1_of_the_hole's_spin": [{"atom": "N", "its_metals_(and_how_many_O_each_has)": "Ga at 1.89 Å (3 O), Ga at 1.89 Å (3 O), Zn at 2.00 Å (3 O)", "Bader_charge_e": -1.18, "spin": 0.74, "is_the_defect's_own_atom": true}], "from_the_chosen_site_Å": 0.22, "film's_change": {"furthest_move": "Zn by 0.29 Å", "bonds_broken": "1 Zn–O"}, "atoms_within_3.5_Å_xyz": "N 0.00 0.00 0.00; Ga 1.47 0.75 -0.92; Ga -0.07 -0.03 1.89; Zn -0.68 -0.80 -1.70; Ga -2.38 0.94 -0.06; O -2.40 -0.25 1.31; O 1.12 -0.13 -2.57; O -2.03 0.55 -1.86; O 2.74 -0.59 -0.63; O -1.37 2.54 0.14; O 1.55 -0.97 2.24; O 0.13 1.75 2.43; O -0.02 -3.01 1.03; O 1.71 2.54 -0.98; Ga 3.00 -1.15 1.14", "formation_energy_eV": {"r²SCAN": 4.65, "HSE06": 4.72, "DD-PBE0": 4.72, "HISS": 4.74, "HSE06, relaxed": 4.72}}, {"charge": "−1", "starting_structures": "20", "it_is": "a nitride ion", "its_anions": [{"atom": "N", "its_metals_(and_how_many_O_each_has)": "Ga at 1.85 Å (3 O), Ga at 1.87 Å (3 O), Zn at 1.99 Å (3 O), Ga at 2.00 Å (4 O)", "Bader_charge_e": -1.61}], "from_the_chosen_site_Å": 0.12, "film's_change": {"furthest_move": "O by 0.41 Å", "bonds_broken": "1 Ga–O and 1 Zn–O"}, "atoms_within_3.5_Å_xyz": "N 0.00 0.00 0.00; Ga 0.27 -0.12 1.83; Ga 1.52 0.64 -0.88; Zn -0.50 -0.94 -1.68; Ga -1.81 0.84 -0.06; O -1.85 0.44 -1.96; O -2.43 -0.23 1.31; O -1.07 2.62 0.03; O 1.29 -0.23 -2.58; O 0.39 1.69 2.38; O 2.90 -0.63 -0.63; O 1.84 -1.07 2.28; O 1.95 2.41 -1.02; O 0.21 -3.10 1.03; O -0.54 -0.89 3.33", "its_own_atoms'_wavenumbers_cm⁻¹": [773, 650, 441], "highest_filled_Kohn–Sham_level,_where_it's_over_the_valence_edge_and_lies_at_the_defect,_from_the_conduction_edge_eV": {"r²SCAN": -1.07, "HSE06": -2.02, "DD-PBE0": -3.11, "HISS": -2.85, "HSE06, relaxed": -2.06}, "formation_energy_eV": {"r²SCAN": 3.86, "HSE06": 3.6, "DD-PBE0": 3.15, "HISS": 3.31, "HSE06, relaxed": 3.57}, "of_which_the_images'_correction_in_r²SCAN_eV": 0.13, "to_add_for_a_free_energy_eV": {"against": "1 bar of N₂ and 0.2 bar of O₂", "100 °C": -0.04}}], "between_the_charges'_forms_in_r²SCAN_Å": {"+1 and 0": 1.4, "+1 and −1": 1.6, "0 and −1": 0.2}, "levels_from_the_conduction_edge_eV": {"(+1/−1)": {"r²SCAN": -0.68, "HSE06": -0.85, "DD-PBE0": -1.35, "HISS": -1.33, "HSE06, relaxed": -0.87}, "(+1/0)": {"r²SCAN": -0.58, "HSE06": -0.59, "DD-PBE0": -1.13, "HISS": -1.24, "HSE06, relaxed": -0.6}, "(0/−1)": {"r²SCAN": -0.78, "HSE06": -1.12, "DD-PBE0": -1.57, "HISS": -1.43, "HSE06, relaxed": -1.15}}, "those_levels_over_the_valence_edge_eV": {"(+1/−1)": {"r²SCAN": 1.01, "HSE06": 2.02, "DD-PBE0": 2.67, "HISS": 2.48, "HSE06, relaxed": 2.03}, "(+1/0)": {"r²SCAN": 1.11, "HSE06": 2.28, "DD-PBE0": 2.89, "HISS": 2.57, "HSE06, relaxed": 2.3}, "(0/−1)": {"r²SCAN": 0.9, "HSE06": 1.75, "DD-PBE0": 2.44, "HISS": 2.38, "HSE06, relaxed": 1.75}}, "correlation_energy_U,_the_second_electron's_level_less_the_first's_eV": {"r²SCAN": -0.21, "HSE06": -0.53, "DD-PBE0": -0.44, "HISS": -0.19, "HSE06, relaxed": -0.55}, "stablest_of_these_charges_at_the_conduction_edge,_before_any_hop": {"r²SCAN": "−1", "HSE06": "−1", "DD-PBE0": "−1", "HISS": "−1", "HSE06, relaxed": "−1"}, "those_methods_agree_on_it": true, "formation_energy_of_this_site's_bare_vacancy,_before_any_settling_elsewhere,_by_charge_eV": {"+2": {"r²SCAN": 3.72, "HSE06": 3.95, "DD-PBE0": 5.0, "HISS": 5.13, "HSE06, relaxed": 3.99}, "0": {"r²SCAN": 3.93, "HSE06": 3.77, "DD-PBE0": 3.88, "HISS": 4.24, "HSE06, relaxed": 3.77}}, "energy_of_filling_it_from_½N₂,_with_electrons_at_the_conduction_edge_eV": {"from charge 0 to −1": {"r²SCAN": -0.07, "HSE06": -0.17, "DD-PBE0": -0.73, "HISS": -0.92, "HSE06, relaxed": -0.2}, "from charge +2 to −1": {"r²SCAN": 0.14, "HSE06": -0.35, "DD-PBE0": -1.85, "HISS": -1.82, "HSE06, relaxed": -0.42}}, "notes": ["At charge +1, the film doesn't go back once the defect is undone, but in r²SCAN stays 0.36 eV over where it began."], "note_on_the_runs": "A run of rough relaxations has up to four, with the time of all and the steps of the longest.", "run_times": ["rough r²SCAN relaxations of a search, in our DFT code, 36 runs (174 atoms): 72 to 3,645 s each on 4 vCPUs (AMD EPYC, Intel Xeon).", "relaxations with a learned potential, and not DFT, 2 runs (174 atoms): 7 s each on one shared H100.", "r²SCAN relaxation and single point, in our DFT code, 5 runs (174 atoms): 243 to 523 s each on 8 vCPUs (AMD EPYC, Intel Xeon).", "single points in HSE06, DD-PBE0, HISS, with the search for lower states, in our DFT code, 4 runs (174 atoms): 41 to 95 s each on one H100.", "HSE06 relaxation and single point, in our DFT code, 4 runs (174 atoms): 23 to 44 s each on one H100.", "r²SCAN force constants by finite differences, in our DFT code, 3 runs (174 atoms): 454 to 1,084 s each on 8 vCPUs (Intel Xeon).", "the molecule N₂ in each method, with its modes, in our DFT code (2 atoms): 301 s on 8 vCPUs (Intel Xeon).", "the molecule O₂ in each method, in our DFT code (2 atoms): 68 s on one H200.", "single points in r²SCAN, HSE06, DD-PBE0, HISS, with the search for lower states, in our DFT code (174 atoms): 129 s on one H100.", "single points in HSE06, with the search for lower states, in our DFT code (174 atoms): 39 s on one H100."]}